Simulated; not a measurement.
{"formula": "Pd2MnSn", "space_group": "Fm-3m", "property": "magnetocrystalline anisotropy and orbital moments", "method": {"name": "r²SCAN with spin–orbit coupling, by second variation with a local stand-in for r²SCAN's exchange–correlation kernel in the spins' response", "program": "dft", "known_error": "We haven't tested its orbital moments against measurements."}, "notes": ["Orbital moments are means over a site's atoms, within atomic spheres, in second variation, and positive where parallel to the atom's spin.", "The finest k-mesh has 512 points, with 49 empty bands and a smearing of 0.1 eV.", "The remaining notes are on the crystal's structure and ground state.", "r²SCAN can give a metal moments that are too large, or that the real one lacks, and can choose the wrong order."], "values": {"anisotropy_constant_MJ_per_m3": null, "spin_magnetisation_T": 0.77, "orbital_moments_μB": {"spins along a": {"Pd": 0.005, "Mn": 0.007}}}, "measured": ["Measured: saturation moment per atom 1.05 μB (ground state).", "Measured: saturation moment per atom 1.058 μB (saturation magnetisation).", "Measured: saturation moment per atom 1.06 μB (L21, spontaneous magnetisation at 4.2 or 5 K)."], "structure": {"cell": {"a": 6.39}, "sites": [["Pd", "8c", 0.25, 0.25, 0.25], ["Mn", "4a", 0, 0, 0], ["Sn", "4b", 0.5, 0.5, 0.5]], "relaxed_in": "r²SCAN", "starting_structure": "a measured one from the Crystallography Open Database"}, "ground_state": {"method": "r²SCAN", "program": "dft", "energy_above_hull_meV_per_atom": 0, "magnetic_order": "ferromagnetic"}, "notes_on_the_results": {"notes": ["Spin–orbit coupling is added to the collinear state by second variation. In r²SCAN the spin moments within atomic spheres are Pd 0.07, Mn 4.19, Sn −0.04 μB.", "The crystal and its order are cubic, so to second order in the coupling no direction is favoured. The fourth-order constant that is left isn't calculated. In a metal it is usually some hundredths of a MJ/m³, but can be much more where an atom has a large orbital moment."]}, "run_times": {"this_property": ["r²SCAN single point with force-theorem magnetic anisotropy (4 atoms, 8×8×8 k-mesh, spin-polarised): 12 s on 4 vCPUs (AMD EPYC)."]}}